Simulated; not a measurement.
{"series": "Wet etching of Si(OH)₃–OSi(OH)₂F, with 3 further water molecules", "what_changes": "the etchant", "about": "These values are gathered from the members' own records, and the series may have further members that aren't given here. A pair of members is compared in the methods that have both. The methods disagree on it if two put it in opposite orders, each by more than any stated margin, and it's otherwise too close to tell if one is within that margin. Signs are counted likewise. A percentage is null where the mean size is within the margin. Agreement between methods doesn't show that they're right.", "quantities": [{"quantity": "the free-energy barrier at 25 °C, in kJ/mol, as the largest rise from the separate reactants, their complex or an intermediate", "methods_and_checks": ["Each cluster is a free molecule, whose name gives the bond that breaks after a dash, or as atoms 1 and 2 of its SMILES, and one step's rate isn't a film's etch rate. The functionals' values are def2-TZVPD single points by PySCF 2.15.1, in SMD water unless another continuum is named, on B3LYP-D4's structures, which a learned potential proposed, and with B3LYP-D4's vibrations. Any CCSD(T) is Psi4 1.11's DLPNO, with MP2's correction to the basis limit and ωB97M-V's solvation. The separate reactants are the cluster alone, and the etchant with its waters, each at 1 mol/L but for water, which is pure. Every method's barrier is along the path whose top is the lowest found by ωB97M-V, though it may start from a minimum beside that path, and every method's highest free energy is on that same path, which needn't be the lowest by the other methods. These calculations missed their check against measurements. ωB97M-V's barriers are 13 kJ/mol (17%) off on average for molecules in water, and order 49 of 53 clearly different pairs rightly, but its differences are about as far off as the measured ones are large. Against films' etch rates it's 27 kJ/mol (30%) off for Si, Ge and their compounds, and 44 (54%) too low for metals' oxides. It orders only 24 of 35 clear pairs of films rightly, and wrongly makes nitride faster than silica in dilute HF, and Ge slower than Si in H₂O₂.", {"for": ["OH⁻", "H₃O⁺ (hydrolysis)", "water, helped by H₃PO₄"], "about": "Water's own path also runs in such a bath, so a barrier above water's doesn't mean that this etchant slows the step."}, {"for": ["H₃O⁺ (hydrolysis)"], "about": "H₃O⁺ has to stay beside the bond, and one of its own few waters attacks, so its barrier is probably higher than in a bath. "}, {"for": ["HF with H₃O⁺"], "about": "The etchant's parts start together, and the cost of bringing them together from a dilute bath is left out."}], "members": [{"member": "water", "note": "Associative.", "ωB97M-V": 76.0, "PBE0-D3(BJ)": 78.2, "r²SCAN-D4": 73.0, "LC-ωPBE-D3(BJ)": 73.4, "ωB97M-V in C-PCM": 86.8}, {"member": "OH⁻", "note": "Associative.", "ωB97M-V": 68.2, "PBE0-D3(BJ)": 67.8, "r²SCAN-D4": 59.5, "LC-ωPBE-D3(BJ)": 65.6, "ωB97M-V in C-PCM": 73.1}, {"member": "H₃O⁺ (hydrolysis)", "note": "Associative. Its record lists a doubt.", "PBE0-D3(BJ)": 89.7, "r²SCAN-D4": 82.4, "LC-ωPBE-D3(BJ)": 89.9, "ωB97M-V in C-PCM": 93.1}, {"member": "HF", "note": "Associative.", "ωB97M-V": 46.6, "PBE0-D3(BJ)": 47.1, "r²SCAN-D4": 38.1, "LC-ωPBE-D3(BJ)": 49.5, "ωB97M-V in C-PCM": 56.7}, {"member": "F⁻", "note": "Associative.", "ωB97M-V": 46.3, "PBE0-D3(BJ)": 55.4, "r²SCAN-D4": 53.2, "LC-ωPBE-D3(BJ)": 53.2, "ωB97M-V in C-PCM": 46.4}, {"member": "HF₂⁻", "note": "Associative.", "ωB97M-V": 53.5, "PBE0-D3(BJ)": 55.5, "r²SCAN-D4": 54.9, "LC-ωPBE-D3(BJ)": 60.6}, {"member": "HF with H₃O⁺", "note": "Associative. Its zero leaves out the coming together of HF and H₃O⁺ from a dilute bath, whose free energy is +21 kJ/mol by ωB97M-V at 1 mol/L, from three waters round each. Its record lists a doubt.", "ωB97M-V": 59.9, "PBE0-D3(BJ)": 60.0, "r²SCAN-D4": 53.8, "LC-ωPBE-D3(BJ)": 65.4, "ωB97M-V in C-PCM": 65.0}, {"member": "H₃PO₄", "note": "Associative.", "ωB97M-V": 72.0, "PBE0-D3(BJ)": 70.0, "r²SCAN-D4": 65.8, "LC-ωPBE-D3(BJ)": 67.3, "ωB97M-V in C-PCM": 74.5}, {"member": "water, helped by H₃PO₄", "note": "Associative.", "ωB97M-V": 66.9, "PBE0-D3(BJ)": 69.6, "r²SCAN-D4": 59.7, "LC-ωPBE-D3(BJ)": 64.9, "ωB97M-V in C-PCM": 65.4}]}, {"quantity": "the path's highest free energy above the separate reactants at 25 °C, in kJ/mol", "methods_and_checks": ["Each cluster is a free molecule, whose name gives the bond that breaks after a dash, or as atoms 1 and 2 of its SMILES, and one step's rate isn't a film's etch rate. The functionals' values are def2-TZVPD single points by PySCF 2.15.1, in SMD water unless another continuum is named, on B3LYP-D4's structures, which a learned potential proposed, and with B3LYP-D4's vibrations. Any CCSD(T) is Psi4 1.11's DLPNO, with MP2's correction to the basis limit and ωB97M-V's solvation. The separate reactants are the cluster alone, and the etchant with its waters, each at 1 mol/L but for water, which is pure. Every method's barrier is along the path whose top is the lowest found by ωB97M-V, though it may start from a minimum beside that path, and every method's highest free energy is on that same path, which needn't be the lowest by the other methods. These calculations missed their check against measurements. ωB97M-V's barriers are 13 kJ/mol (17%) off on average for molecules in water, and order 49 of 53 clearly different pairs rightly, but its differences are about as far off as the measured ones are large. Against films' etch rates it's 27 kJ/mol (30%) off for Si, Ge and their compounds, and 44 (54%) too low for metals' oxides. It orders only 24 of 35 clear pairs of films rightly, and wrongly makes nitride faster than silica in dilute HF, and Ge slower than Si in H₂O₂.", {"for": ["OH⁻", "H₃O⁺ (hydrolysis)", "water, helped by H₃PO₄"], "about": "Water's own path also runs in such a bath, so a barrier above water's doesn't mean that this etchant slows the step."}, {"for": ["H₃O⁺ (hydrolysis)"], "about": "H₃O⁺ has to stay beside the bond, and one of its own few waters attacks, so its barrier is probably higher than in a bath. "}, {"for": ["HF with H₃O⁺"], "about": "The etchant's parts start together, and the cost of bringing them together from a dilute bath is left out."}], "members": [{"member": "water", "ωB97M-V": 75.7, "PBE0-D3(BJ)": 70.0, "r²SCAN-D4": 63.2, "LC-ωPBE-D3(BJ)": 73.4, "ωB97M-V in C-PCM": 85.4}, {"member": "OH⁻", "ωB97M-V": 24.6, "PBE0-D3(BJ)": 19.5, "r²SCAN-D4": 8.5, "LC-ωPBE-D3(BJ)": 26.5, "ωB97M-V in C-PCM": 21.2}, {"member": "H₃O⁺ (hydrolysis)", "PBE0-D3(BJ)": 89.7, "r²SCAN-D4": 82.4, "LC-ωPBE-D3(BJ)": 89.9, "ωB97M-V in C-PCM": 93.1}, {"member": "HF", "ωB97M-V": 46.6, "PBE0-D3(BJ)": 47.1, "r²SCAN-D4": 38.1, "LC-ωPBE-D3(BJ)": 49.5, "ωB97M-V in C-PCM": 56.7}, {"member": "F⁻", "ωB97M-V": 40.7, "PBE0-D3(BJ)": 41.4, "r²SCAN-D4": 33.4, "LC-ωPBE-D3(BJ)": 52.4, "ωB97M-V in C-PCM": 31.1}, {"member": "HF₂⁻", "ωB97M-V": 53.5, "PBE0-D3(BJ)": 48.5, "r²SCAN-D4": 39.1, "LC-ωPBE-D3(BJ)": 60.6}, {"member": "HF with H₃O⁺", "ωB97M-V": 59.9, "PBE0-D3(BJ)": 60.0, "r²SCAN-D4": 53.8, "LC-ωPBE-D3(BJ)": 65.4, "ωB97M-V in C-PCM": 65.0}, {"member": "H₃PO₄", "ωB97M-V": 72.0, "PBE0-D3(BJ)": 64.5, "r²SCAN-D4": 59.2, "LC-ωPBE-D3(BJ)": 67.3, "ωB97M-V in C-PCM": 74.5}, {"member": "water, helped by H₃PO₄", "ωB97M-V": 66.9, "PBE0-D3(BJ)": 63.4, "r²SCAN-D4": 53.2, "LC-ωPBE-D3(BJ)": 64.9, "ωB97M-V in C-PCM": 65.4}]}, {"quantity": "the free energy of the whole reaction with the neutral reagent, between separate molecules with no explicit water at 25 °C, in kJ/mol", "methods_and_checks": ["Each cluster is a free molecule, whose name gives the bond that breaks after a dash, or as atoms 1 and 2 of its SMILES, and one step's rate isn't a film's etch rate. The functionals' values are def2-TZVPD single points by PySCF 2.15.1, in SMD water unless another continuum is named, on B3LYP-D4's structures, which a learned potential proposed, and with B3LYP-D4's vibrations. Any CCSD(T) is Psi4 1.11's DLPNO, with MP2's correction to the basis limit and ωB97M-V's solvation. The separate reactants are the cluster alone, and the etchant with its waters, each at 1 mol/L but for water, which is pure.", "Against eight measured equilibria, ωB97M-V's net reactions are 28 kJ/mol (109%) too favourable for the four in which HF replaces a borate's OH, and 6 (47%) off on average for the rest.", {"for": ["HF"], "about": "Against the NBS tables (Wagman et al., J. Phys. Chem. Ref. Data 11, Suppl. 2, 1982), ωB97M-V in SMD hydrates a lone HF 14 kJ/mol (43%) too weakly, and a water 4 kJ/mol (16%) too strongly, which by itself makes the side with HF too high."}], "members": [{"member": "water", "ωB97M-V": 1.9, "PBE0-D3(BJ)": 2.2, "r²SCAN-D4": 1.5, "LC-ωPBE-D3(BJ)": 3.6, "CCSD(T)": 3.9, "ωB97M-V in C-PCM": 2.9}, {"member": "HF", "ωB97M-V": -32.3, "PBE0-D3(BJ)": -30.6, "r²SCAN-D4": -34.7, "LC-ωPBE-D3(BJ)": -29.4, "CCSD(T)": -31.2, "ωB97M-V in C-PCM": -28.9}, {"member": "H₃PO₄", "ωB97M-V": 9.3, "PBE0-D3(BJ)": 9.2, "r²SCAN-D4": 9.9, "LC-ωPBE-D3(BJ)": 9.2, "CCSD(T)": 9.6, "ωB97M-V in C-PCM": 8.5}], "agreement": {"margin": 4.0, "all methods": {"on_each_member's_sign": {"agree": 2, "disagree": 0, "too_close_to_tell": 1}, "on_each_pair's_order": {"agree": 3, "disagree": 0}}, "PBE0-D3(BJ) against ωB97M-V": {"on_each_member's_sign": {"agree": 2, "disagree": 0, "too_close_to_tell": 1}, "on_each_pair's_order": {"agree": 3, "disagree": 0}, "mean_difference": 0.633, "mean_absolute_difference_as_percent_of_the_mean_size": 4.8, "mean_absolute_difference_in_changes_between_members_as_percent_of_their_mean_size": 4.3}, "r²SCAN-D4 against ωB97M-V": {"on_each_member's_sign": {"agree": 2, "disagree": 0, "too_close_to_tell": 1}, "on_each_pair's_order": {"agree": 3, "disagree": 0}, "mean_difference": -0.733, "mean_absolute_difference_as_percent_of_the_mean_size": 7.8, "mean_absolute_difference_in_changes_between_members_as_percent_of_their_mean_size": 7.2}, "LC-ωPBE-D3(BJ) against ωB97M-V": {"on_each_member's_sign": {"agree": 2, "disagree": 0, "too_close_to_tell": 1}, "on_each_pair's_order": {"agree": 3, "disagree": 0}, "mean_difference": 1.5, "mean_absolute_difference_as_percent_of_the_mean_size": 10.8, "mean_absolute_difference_in_changes_between_members_as_percent_of_their_mean_size": 7.2}, "CCSD(T) against ωB97M-V": {"on_each_member's_sign": {"agree": 2, "disagree": 0, "too_close_to_tell": 1}, "on_each_pair's_order": {"agree": 3, "disagree": 0}, "mean_difference": 1.13, "mean_absolute_difference_as_percent_of_the_mean_size": 7.8, "mean_absolute_difference_in_changes_between_members_as_percent_of_their_mean_size": 4.1}, "ωB97M-V in C-PCM against ωB97M-V": {"on_each_member's_sign": {"agree": 2, "disagree": 0, "too_close_to_tell": 1}, "on_each_pair's_order": {"agree": 3, "disagree": 0}, "mean_difference": 1.2, "mean_absolute_difference_as_percent_of_the_mean_size": 12.0, "mean_absolute_difference_in_changes_between_members_as_percent_of_their_mean_size": 10.1}}}]}